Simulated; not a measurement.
{"formula": "ZnInGaO4", "space_group": "R3m", "property": "point defect", "of": {"defect": "P on In's site"}, "method": {"name": "DD-RSH-CAM supercell at one k-point, with the atoms relaxed from where r²SCAN left them after a search in PBEsol, and corrected for its size, with r²SCAN's changes of energy in a larger supercell of 175 atoms", "program": "VASP 6.6.1, with our DFT code for the band gap and the permittivities, and pydefect 0.10.1 for the correction", "known_error": "This sort of defect wasn't checked systematically, but donors' levels deeper than 0.1 eV were 0.4 eV from measured ones on average, and anion vacancies' 0.2 eV; those tests had no larger supercell and no relaxation in the hybrid. This method failed a later check on impurities of many sorts, though it would have passed without the cases in Ge. It missed 6 of 24 measured levels, and we allowed at most a fifth. With each missed one put at a band edge, it was off by 19% of the gap on average, and a guess of mid-gap by 28%. That leaves out 82 more, which it hadn't settled or hadn't been run for. Of the 17 in hosts other than Ge it missed 3, and was off by 14%, against that guess's 25%."}, "notes": ["Charges from +2 to 0 were calculated, in a supercell of 63 atoms whose images lie 9.9 Å apart. There, at one mean-value k-point, away from Γ, VASP relaxed twelve defect structures with PBEsol, and then, with r²SCAN, the best at each charge that the defect held. A relaxation stops, often at its first step in the second functional, once it is predicted to gain under 4 meV more in the first or 8 meV in the second, and that gain is counted. One that runs out of steps may have up to 50 meV left. The size correction (after Kumagai and Oba) uses a static permittivity of 9.4 to 13.0 by axis.", "Only the nearest neighbours are listed, so longer bonds may be left out.", "The remaining notes are on the crystal's structure and ground state.", "The gap of an oxide of Zn, Cd, In or tetravalent Sn in r²SCAN is often half the real one."], "caution": "Some of these results are doubtful; see the notes after them.", "structure": {"cell": {"a": 3.311, "c": 25.764}, "sites": [["Zn", "3a", 0, 0, 0], ["In", "3a", 0, 0, 0.2157], ["Ga", "3a", 0, 0, 0.4316], ["O", "3a", 0, 0, 0.0977], ["O", "3a", 0, 0, 0.3553], ["O", "3a", 0, 0, 0.5074], ["O", "3a", 0, 0, 0.9235]], "relaxed_in": "r²SCAN", "starting_structure": "a calculated one from the Materials Project"}, "values": {"host_band_gap_eV": 4.47, "stable_charges": [2, 1, 0], "further_charges_may_be_stable": true, "transition_levels": [{"charges": "+2/+1", "above_valence_band_eV": 4.36, "below_conduction_band_eV": 0.11, "kind": "shallow donor"}, {"charges": "+1/0", "above_valence_band_eV": 4.44, "below_conduction_band_eV": 0.03, "kind": "shallow donor"}]}, "ground_state": {"method": "r²SCAN", "program": "our DFT code", "energy_above_hull_meV_per_atom": 22, "magnetic_order": "none"}, "notes_on_the_results": {"notes": ["VASP then relaxed the perfect cell and three of the defect's structures in DD-RSH-CAM, on the same lattice. The perfect cell's atoms moved by up to 0.02 Å, which gained 0.05 eV, and the defect's structures were given the same moves beforehand. The valence-band top is the perfect cell's highest level, moved by r²SCAN's step from its k-point to the true top. The gap of 4.47 eV is DD-RSH-CAM's by our DFT code on r²SCAN's structure, plus the 0.05 eV by which relaxing widened it at the cell's k-point. DD-RSH-CAM's share of exact exchange falls from 100% at short range to 24% at long range, which is the inverse of the crystal's electronic permittivity, and is half way between at 0.3 Å.", "With r²SCAN, VASP also relaxed the states that are stable or nearly so in a larger supercell, of 175 atoms whose images lie 12.8 Å apart, and corrected them likewise. That changed their energies by −0.16 eV at +2. DD-RSH-CAM wasn't run in that cell, and its energies at those charges are given the same changes.", "As the Fermi level rises through the gap, the defect's charge goes from +2 to +1, then 0. (+2/+1) is shallow: no deeper state of its electron was found, and a hydrogen-like model with a calculated band mass of 0.23 free-electron masses binds it by roughly 0.11 eV. (+1/0) is shallow: no deeper state of its electron was found, and a hydrogen-like model with a calculated band mass of 0.23 free-electron masses binds it by roughly 0.029 eV. No negative state was found to be stable in the gap.", "Counting from the valence-band top, the study from r²SCAN's energies, in HSE06's gap of 3.0 eV, has (+2/+1) shallow, about 0.11 eV from the conduction-band bottom by a hydrogen-like model; (+1/0) shallow, about 0.029 eV from the conduction-band bottom by a hydrogen-like model.", "At a charge of +2, it has 6 O at 1.75 to 1.79 Å, where In had 6 O at 2.18 Å.", "The defect's own relaxation in DD-RSH-CAM gained 0.04 eV at +2, 0.04 eV at +1 and 0.05 eV at 0.", "No run was made at a negative charge, since the search stops where PBEsol shows no level of the defect's own for more electrons, so such a state isn't ruled out.", "A shallow level's depth isn't the hybrid's own, since the model takes its mass and permittivity from the study in r²SCAN. In our tests on nine oxides of Zn, Cd or main-group metals, DD-RSH-CAM's gap was always wider than the measured one, by 0.7 eV on average. So this gap may be too wide, and levels may lie nearer one edge or both than is given.", "The functionals r²SCAN, HSE06 and DD-RSH-CAM agree that this defect can turn positive (a donor level), and that it is stable at a charge of +2, +1 and 0. A level counts here however deep it is, and needn't dope the crystal. Further charges may be stable in each. Of the levels that can be compared, (+2/+1) differs most: r²SCAN, HSE06 and DD-RSH-CAM make it shallow by the same hydrogen-like model, and differ by 2% of the gap. These results aren't independent: each hybrid starts from r²SCAN's structures and spins and tries no other charge, and r²SCAN takes HSE06's band edges.", "Across a series of dopants on In's site in this crystal, r²SCAN, HSE06 and DD-RSH-CAM only partly agree on the trend of the levels that all three give as values. Among 10 dopants, 23 pairs of those levels have the same charges and lie at least 5% of the gap apart in some functional, and all three put 18 of these pairs in the same order. That leaves out any level that one of them doesn't settle, on which they may agree less. On whether a dopant can turn positive, negative, both or neither anywhere in the gap, they agree for 10 of the 11 whose stable charges all three give."]}, "run_times": {"this_property": ["Our DFT code, r²SCAN DFPT permittivity and Born charges with their ground state (7 atoms, 256 k-points, further k-points of its own for the field's response): 12 s on 16 vCPUs (AMD EPYC).", "Our DFT code, RPA@r²SCAN dielectric matrix at one q-point with its ground state (7 atoms, 16 k-points, 732 empty bands, 150 eV screening cutoff): 9 s on 4 vCPUs (AMD EPYC).", "Our DFT code, DD-RSH-CAM single point (7 atoms, 121 k-points): 15 s on 16 vCPUs (AMD EPYC).", "Our DFT code, DD-RSH-CAM's screened stand-in single point with band energies (7 atoms, 121 k-points, bands at 3 k-points): 36 s on 16 vCPUs (AMD EPYC).", "Our DFT code, r²SCAN single point (7 atoms, 121 k-points): 4 s on 4 vCPUs (AMD EPYC).", "Our DFT code, HSE06 single point with band energies (7 atoms, 121 k-points, bands at 3 k-points): 31 s on 16 vCPUs (AMD EPYC).", "Our DFT code, r²SCAN single point with band energies (7 atoms, 432 k-points, bands at 4 k-points): 5 s on 4 vCPUs (AMD EPYC).", "Our DFT code, r²SCAN DFPT Γ-point phonons, permittivity and Born charges with their ground state (7 atoms, 256 k-points, further k-points of its own for the field's response): 15 s on 16 vCPUs (AMD EPYC).", "pydefect, finite-size charge corrections, 10 runs: 2 s each on 4 vCPUs, summing to 20 s.", "Its runs, timed or not, include those on the perfect crystal, and the semilocal search for the defect's structures."]}}